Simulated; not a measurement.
{"formula": "NH4In(C2O4)2·2H2O", "space_group": "P6_222", "property": "band gap", "method": {"name": "HSE06, without phonons or spin–orbit coupling, but for the values that name the coupling", "program": "dft", "known_error": "In our tests on crystals other than halides to which it gave 4 to 6 eV, HSE06 missed 14 measured band gaps by 0.4 eV on average, nearly always too narrow, and 28 edges of absorption by as much, either way."}, "notes": ["HSE06's band edges were sought on its k-mesh, at points where the ground state's bands lie at or near their edges, and where its own levels pointed to a narrower gap. So a place that symmetry doesn't fix is usually taken from those bands, and is only rough.", "Coordinates of k are in the reciprocal axes of the conventional cell."], "structure": {"cell": {"a": 8.958, "c": 11.408}, "sites": [["N", "3a", 0, 0, 0], ["H", "12k", 0.026, 0.1038, 0.281], ["H", "12k", 0.0997, 0.3585, 0.1787], ["In", "3c", 0.5, 0, 0], ["C", "6j", 0.2103, 0.4206, 0.5], ["C", "6j", 0.3099, 0.6198, 0.5], ["O", "6h", 0.2445, 0, 0.5], ["O", "12k", 0.0772, 0.3454, 0.5614], ["O", "12k", 0.2435, 0.5516, 0.7769]], "relaxed_in": "r²SCAN+rVV10", "starting_structure": "a calculated one from the Materials Project"}, "values": {"band_gap_eV": 5.34, "gap_type": "indirect", "valence_top_at": "L", "conduction_bottom_at": "Γ", "least_direct_gap_eV": 5.37, "least_direct_gap_at": "near k = (0, 0, 0.08)", "band_gap_with_spin_orbit_eV": 5.34}, "ground_state": {"method": "r²SCAN+rVV10", "program": "dft", "energy_above_hull_meV_per_atom": 42, "band_gap_eV": 4.02, "magnetic_order": "none"}, "notes_on_the_results": {"notes": ["Spin–orbit coupling doesn't change the gap in r²SCAN on this structure, and so is taken not to change HSE06's."]}, "run_times": {"this_property": ["HSE06 single point with band energies (72 atoms, 18 k-points, bands at 3 k-points): 61 s on 32 vCPUs (AMD EPYC).", "r²SCAN single point (72 atoms, 18 k-points): 35 s on 4 vCPUs (AMD EPYC).", "r²SCAN single point (72 atoms, 100 k-points): 25 s on 16 vCPUs (AMD EPYC).", "r²SCAN single point with band energies, 2 runs (72 atoms, 18 k-points): 31 s (bands at 29 k-points) and 34 s (bands at 30 k-points) on 16 vCPUs (AMD EPYC).", "r²SCAN+SOC single point with band energies (72 atoms, 18 k-points, with a search for the band edges over many further k-points): 2.7 min on 16 vCPUs (AMD EPYC).", "Together these used 1.7 vCPU-hours.", "Of these, the runs added for a study of the band edges with spin–orbit coupling (methods run: r²SCAN, r²SCAN+SOC) used 70 vCPU-minutes.", "A calculation may also rest on runs that weren't added for it."]}}